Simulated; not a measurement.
{"formula": "Zr2CuAs3", "space_group": "P-4m2", "property": "plasma frequency and Fermi velocity", "method": {"name": "r²SCAN", "program": "The DFT code and BoltzTraP2 26.3.1", "known_error": "In our tests on 28 metals, its plasma frequencies missed the measured ones by 13% in the median and were mostly too high, most of all in the magnets Fe and FeSn, at 1.7 and 2.6 times the measured."}, "notes": ["BoltzTraP2 interpolated the bands from 440 irreducible k-points. The sums over the Fermi surface are at 300 K, without spin–orbit coupling. The plasma frequency is Drude's, unscreened. All electrons are taken to have one mean free path λ, which isn't calculated. Correlations that make electrons heavier are left out."], "values": {"plasma_frequency_eV": 4.1, "rms_fermi_velocity_1e5_m_per_s": 6.78, "resistivity_times_mean_free_path_1e-16_ohm_m2": 21.5, "lowest_plasma_frequency_eV": 2.09, "highest_plasma_frequency_eV": 4.8, "resistivity_times_mean_free_path_along_best_axis_1e-16_ohm_m2": 16.5, "resistivity_times_mean_free_path_along_worst_axis_1e-16_ohm_m2": 53.1}, "structure": {"cell": {"a": 3.704, "c": 8.074}, "sites": [["Zr", "2g", 0, 0.5, 0.274], ["Cu", "1a", 0, 0, 0], ["As", "1b", 0.5, 0.5, 0], ["As", "2g", 0, 0.5, 0.6308]], "relaxed_in": "r²SCAN", "starting_structure": "a calculated one from the Alexandria database"}, "ground_state": {"method": "r²SCAN", "program": "dft", "energy_above_hull_meV_per_atom": 111, "magnetic_order": "none"}, "notes_on_the_results": {"notes": ["The plasma frequency is 4.80 eV in the ab plane and 2.09 along c, with a root mean square of 4.10. On their own k-mesh, these sums have 0.26 states per eV and atom at the Fermi level.", "The resistivity times λ is 16.5 × 10⁻¹⁶ Ω m² in the ab plane and 53.1 along c, with a harmonic mean of 21.5."]}, "run_times": {"this_property": ["r²SCAN single point with band energies, 4 runs (6 atoms, 384 k-points): from 26 s (bands at 75 k-points) to 47 s (bands at 320 k-points) on 4 vCPUs (Intel Xeon), summing to 2.3 min.", "r²SCAN single point with band energies (6 atoms, 384 k-points, bands at 440 k-points): 7 s on 16 vCPUs (AMD EPYC).", "BoltzTraP2, band interpolation and Boltzmann transport, 3 runs (6 atoms, 4 bands): from 6 s (75 irreducible k-points) to 6 s (440 irreducible k-points) on 4 vCPUs (AMD EPYC), summing to 18 s.", "Together these used 12 vCPU-minutes."]}}